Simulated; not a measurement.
{"formula": "Tl2MnSnCl6", "space_group": "R-3", "property": "effective masses", "method": {"name": "r²SCAN+U+rVV10 without spin–orbit coupling or phonons, as the bare bands' conductivity masses, averaged over each edge's carriers at 300 K", "program": "The DFT code and BoltzTraP2 26.3.1", "known_error": "We have no test on magnets, whose masses depend strongly on the functional and the U."}, "notes": ["A carrier's mass is the harmonic mean over directions.", "The distance to the next band is the least at one k-point, among the states within 0.1 eV of the edge.", "The masses are averaged over magnetic domains.", "Spin–orbit coupling on its heavy atoms can change the masses markedly.", "The moments are held in their order, which a real crystal may have lost at 300 K. Another order, even of nearly the same energy, can halve or double a heavy mass.", "These masses can depend strongly on the U, and with the same U two codes differed by a quarter in one of our tests. Real carriers in such a crystal may hop as small polarons, which are left out.", "The remaining notes are on the crystal's structure and ground state.", "In our tests on five chlorides and bromides, the gap in r²SCAN with a U was up to 1.5 eV too narrow.", "With spin–orbit coupling a gap in r²SCAN+U+rVV10 is usually too narrow, so it needn't be nearer the real one than the gap without.", "r²SCAN+U+rVV10 can choose the wrong magnetic order, or give one to a crystal that really has none."], "structure": {"cell": {"a": 7.49, "c": 17.22}, "sites": [["Tl", "6c", 0, 0, 0.2401], ["Mn", "3a", 0, 0, 0], ["Sn", "3b", 0, 0, 0.5], ["Cl", "18f", 0.0263, 0.437, 0.7499]], "relaxed_in": "r²SCAN+U+rVV10 (U = 1.7 eV on Mn)", "starting_structure": "a calculated one from the Alexandria database"}, "values": {"electron_mass_mₑ": 0.77, "electron_masses_by_direction_mₑ": {"in the ab plane": 0.94, "along c": 0.56}, "electron_density_of_states_mass_mₑ": 0.76, "effective_density_of_conduction_states_at_300_K_per_cm3": 1.7e+19, "distance_to_the_next_conduction_band_of_its_spin_eV": 0.38, "hole_mass_mₑ": 1.5, "hole_masses_by_direction_mₑ": {"in the ab plane": 1.5, "along c": 1.6}, "hole_density_of_states_mass_mₑ": 2.4, "effective_density_of_valence_states_at_300_K_per_cm3": 9.2e+19, "distance_to_the_next_valence_band_of_its_spin_eV": 0.32}, "ground_state": {"method": "r²SCAN+U+rVV10", "program": "dft", "energy_above_hull_meV_per_atom": 42, "magnetic_order": "antiferromagnetic"}, "notes_on_the_results": {"notes": ["The magnetic cell is twice as large as the crystal's primitive cell. That folds the bands, so the next band can be the same one, brought from another wavevector."]}, "run_times": {"this_property": ["r²SCAN+U+rVV10 single point with band energies, 6 runs (20 atoms, 108 k-points, spin-polarised): from 45 s (bands at 56 k-points) to 1.7 min (bands at 320 k-points) on 16 vCPUs (Intel Xeon), summing to 6.9 min.", "BoltzTraP2, band interpolation and Boltzmann transport (20 atoms, 8 bands, 667 irreducible k-points): 23 s on 4 vCPUs (AMD EPYC).", "Together these used 1.9 vCPU-hours."]}}